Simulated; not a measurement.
{"formula": "YCuS2", "space_group": "Pnma", "property": "relaxed structure and formation energy", "method": {"name": "r²SCAN", "program": "dft", "known_error": "On compounds other than oxides and halides in our tests, it missed measured formation enthalpies by 0.06 eV per atom and volumes by 1.6% on average. Its competing phases and elements may have used one too. Put on one zero, their energies agreed within 0.13 meV per atom in nine of ten, but about one magnetic run in fifty ended in another state."}, "notes": ["A learned potential took the relaxation's first steps, and DFT finished it. No distortion of lower symmetry was looked for, except any that an order of spins or orbitals brings, so the crystal may be unstable against one.", "The hull is built from a list of measured and predicted phases of these elements, in the same method. Most of those were relaxed by a learned potential and then loosely by DFT, which in a few left the potential's cell as it was.", "In our tests the cohesive energies of 22 transition metals missed by 0.4 eV per atom on average, and a compound carries its elements' errors in proportion.", "A label such as S1 counts that element's sites, in the structure's order.", "The formation energy is relative to hcp Y (ferromagnetic in r²SCAN, unlike the real metal; the moments lower that metal by about 40 meV per Y atom), fcc Cu and orthorhombic S₈.", "r²SCAN puts Cu's and Ag's filled d levels too high, so such a compound's gap is typically 0.6 to 1.1 eV too narrow, and can close."], "values": {"formation_energy_eV_per_atom": -1.603, "energy_above_hull_meV_per_atom": 0, "cohesive_energy_eV_per_atom": 5.08, "band_gap_eV": 1.9, "gap_is_direct": false, "least_direct_gap_eV": 1.99, "density_g_per_cm3": 4.34, "volume_Å3_per_atom": 20.72, "magnetic_order": "none", "dimensions_of_bonding": 3, "is_polar": false, "nearest_neighbours_Å": {"Cu–S": 2.29, "Y–S": 2.66}, "neighbours": {"Y": "6 S at 2.66 to 2.81 Å [YS₆ octahedron, angles 85 to 96°]", "Cu": "4 S (1 at 2.29, 1 at 2.35 and 2 at 2.41 Å) and 2 Cu at 2.75 Å [CuS₄ tetrahedron]", "S1": "1 Cu at 2.29 Å and 3 Y (2 at 2.66 and 1 at 2.71 Å)", "S2": "3 Cu (1 at 2.35 and 2 at 2.41 Å) and 3 Y (1 at 2.80 and 2 at 2.81 Å)"}, "shortest_distances_of_other_pairs_Å": {"Y–Cu": 3.32, "Y–Y": 3.95}, "lowest_mixture_of_other_formulas": [{"formula": "YCu3S3", "space_group": "R-3", "share_of_atoms": 0.583, "formation_energy_eV_per_atom": -1.014, "structure_is_from": "the Materials Project"}, {"formula": "Y2S3", "space_group": "Ia-3", "share_of_atoms": 0.417, "formation_energy_eV_per_atom": -2.408, "structure_is_by_analogy": true}], "energy_above_that_mixture_meV_per_atom": -8}, "measured": ["Measured at an unlisted temperature: a = 13.453 Å, b = 3.981 Å and c = 6.291 Å (Lauxmann and Schleid, Zeitschrift für anorganische und allgemeine Chemie 626, 1608, 2000; COD 1526830). The relaxed volume is 1.6% smaller. In the measured cell, the relaxed fractional coordinates put every atom within 0.16 Å of its measured place.", "Measured: volume 21.06 Å³/atom (diffraction)."], "structure": {"cell": {"a": 13.454, "b": 3.946, "c": 6.245}, "sites": [["Y", "4c", 0.1345, 0.25, 0.0023], ["Cu", "4c", 0.4565, 0.25, 0.1218], ["S", "4c", 0.2979, 0.25, 0.2562], ["S", "4c", 0.4612, 0.25, 0.7461]], "relaxed_in": "r²SCAN", "before_relaxation": {"source": "a measured one from the Crystallography Open Database", "space_group": "Pnma", "cell": {"a": 13.453, "b": 3.981, "c": 6.291}, "sites": [["Y", "4c", 0.1349, 0.25, 0.0075], ["Cu", "4c", 0.4465, 0.25, 0.1081], ["S", "4c", 0.2934, 0.25, 0.269], ["S", "4c", 0.4623, 0.25, 0.7403]]}}, "notes_on_the_results": {"notes": ["Through its 6 S, Y shares edges with 4 Y and 3 Cu, and corners with 4 Y (Y–S–Y 128°) and 6 Cu. Through its 4 S, Cu shares edges with 3 Y and 2 Cu, and corners with 6 Y and 2 Cu (Cu–S–Cu 110°).", "The Y₂S₃ in the mixture lies 9 meV per atom below a measured form, which is in space group P2_1/m (COD 4030479).", "Another structure of this formula, one built by analogy with a form of TbCuS₂, in space group P2_1/c, lies 1 meV per atom below the crystal, which counts as a tie, and its volume is about 10% smaller.", "The relaxed crystal is itself among the listed phases, one from the Materials Project, and the Materials Project or the COD lists a sample in its space group.", "No moments survive from a start with parallel spins.", "The band gap is indirect, from Γ to a point near k = (0, 0, 0.3). The least direct gap lies at Γ. Here k is in the reciprocal axes of the conventional cell."]}, "run_times": {"relaxation_and_ground_state": ["r²SCAN single point, 2 runs (16 atoms): 11 s (112 k-points) and 12 s (30 k-points, spin-polarised) on 4 vCPUs (AMD EPYC).", "r²SCAN relaxation (16 atoms, 30 k-points, 5 steps): 24 s on 4 vCPUs (AMD EPYC).", "r²SCAN single point with band energies (16 atoms, 30 k-points, bands at 57 k-points): 5 s on 16 vCPUs (AMD EPYC).", "r²SCAN single point with band energies (16 atoms, 30 k-points, bands at 21 k-points): 7 s on 4 vCPUs (AMD EPYC).", "Together these used 4.9 vCPU-minutes."]}}